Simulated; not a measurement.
{"formula": "CePaV2O8", "space_group": "C2", "property": "effective masses", "method": {"name": "r²SCAN+U without spin–orbit coupling or phonons, as the bare bands' conductivity masses, averaged over each edge's carriers at 300 K", "program": "Our DFT code and BoltzTraP2 26.3.1"}, "notes": ["A carrier's mass is the harmonic mean over directions.", "The distance to the next band is the least at one k-point, among the states within 0.1 eV of the edge.", "A density-of-states mass is that of one band with both spins which would hold as many carriers.", "The moments are held in their order, which a real crystal may have lost at 300 K. Another order, even of nearly the same energy, can halve or double a heavy mass.", "These masses can depend strongly on the U, and with the same U two codes differed by a quarter in one of our tests. Real carriers in such a crystal may hop as small polarons, which are left out.", "In reality an actinide's 5f bands are much changed by spin–orbit coupling and by correlation, which are left out, so the figures for any edge that is made of them are only a rough guide.", "Coordinates of k are in the reciprocal axes of the conventional cell.", "The remaining notes are on the crystal's structure and ground state.", "Few compounds of Pa have been made, so a missing competing phase is likelier than usual.", "In our tests on oxides, the gap in r²SCAN with a U missed measured ones by 0.5 eV on average, and was about as often too wide as too narrow.", "r²SCAN+U can choose the wrong magnetic order, or give one to a crystal that really has none.", "With a U, an order of the d orbitals can distort a crystal far more than it really does."], "caution": "Some of these results are doubtful; see the notes after them.", "structure": {"cell": {"a": 6.769, "b": 10.939, "c": 4.996, "beta": 129.67}, "sites": [["Ce", "2a", 0, 0, 0], ["Pa", "2b", 0, 0.2681, 0.5], ["V", "2a", 0, 0.5404, 0], ["V", "2b", 0, 0.7202, 0.5], ["O", "4c", 0.1447, 0.4268, 0.8972], ["O", "4c", 0.1626, 0.8382, 0.4006], ["O", "4c", 0.2303, 0.6002, 0.4513], ["O", "4c", 0.2432, 0.1666, 0.0168]], "relaxed_in": "r²SCAN+U (U = 1 eV on Ce and 1 eV on V)", "starting_structure": "a calculated one from the Alexandria database"}, "values": {"electron_mass_mₑ": 18, "electron_masses_by_direction_mₑ": {"at 4° from a": 8.7, "along b": 31, "at 4° from the normal to the ab plane": 48}, "electron_density_of_states_mass_mₑ": 12, "effective_density_of_conduction_states_at_300_K_per_cm3": 1.1e+21, "conduction_bottom_at": "near k = (0.06, 1, −0.34)", "distance_to_the_next_conduction_band_of_its_spin_eV": 0.04, "distance_to_the_conduction_bottom_of_the_other_spin_eV": 0.36, "hole_mass_mₑ": 5.4, "hole_masses_by_direction_mₑ": {"at 6° from c": 2.2, "at 6° from the normal to the bc plane": 14, "along b": 30}, "hole_density_of_states_mass_mₑ": 5.9, "effective_density_of_valence_states_at_300_K_per_cm3": 3.6e+20, "valence_top_at": "near k = (0.56, 0, −0.47)", "distance_to_the_next_valence_band_of_its_spin_eV": 0.24, "distance_to_the_valence_top_of_the_other_spin_eV": 1.96}, "ground_state": {"method": "r²SCAN+U", "program": "our DFT code", "energy_above_hull_meV_per_atom": 69, "magnetic_order": "ferromagnetic"}, "repeats": [{"of": "a calculation of effective masses", "report": ["Carrier masses, on the structure that our DFT code relaxed, by BoltzTraP2 on VASP's bands in r²SCAN+U without spin–orbit coupling, whose gap is 0.25 eV. They are averaged over the carriers in all of a band edge's valleys at 300 K, with one relaxation time. Below, k is in the reciprocal axes of the conventional cell. The figures below are only a guide, and don't count as a repeat, whether they agree or not.", "Electrons, whose edge lies at the zone-boundary point k = (1, 0, −0.5): 8.05 mₑ at 4° from a, 25.2 along b and 64 at 4° from the normal to the ab plane, with a harmonic mean of 16.7. Their density-of-states mass, that of one band with both spins which would hold as many carriers as all their valleys do, is 12.3 mₑ. At the edge's own wavevector, the next band of its spin lies 0.24 eV higher. Among the states within 0.1 eV of the edge, that vertical distance falls to about 0.09 eV. The other spin's edge lies about 0.31 eV higher.", "Holes, whose edge lies at a point near k = (0.54, 0, −0.47): 2.25 mₑ at 8° from c, 12.4 at 8° from the normal to the bc plane and 29.5 along b, with a harmonic mean of 5.36. Their density-of-states mass, that of one band with both spins which would hold as many carriers as all their valleys do, is 5.53 mₑ. At the edge's own wavevector, the next band of its spin lies 0.40 eV lower. Among the states within 0.1 eV of the edge, that vertical distance falls to about 0.27 eV. The other spin's edge lies about 2.06 eV lower.", "A mass over 50 mₑ is only rough, and the interpolation's noise can make it far too light.", "The interpolation failed this tool's checks on a uniform k-mesh of 360 points, so these masses are from one of 1,056, with any finer points near the band edges.", "Each run chooses its own uniform k-mesh, which here has 1,056 points, so part of any difference from another run may be the mesh's.", "These masses can depend strongly on the U, and with the same U two codes differed by a quarter in one of our tests. Real carriers in such a crystal may hop as small polarons, which are left out.", "In reality an actinide's 5f bands are much changed by spin–orbit coupling and by correlation, which are left out, so the figures for any edge that is made of them are only a rough guide.", "VASP's mean masses are 16.7 mₑ for electrons and 5.36 for holes. These masses aren't settled, since they fail this tool's usual checks: an interpolated band edge lies 18 meV from the calculated one.", "VASP can't search for the lowest filling of the d and f orbitals, so it was started from the one that our DFT code found, and kept that."], "run_times": {"this_calculation": ["Our DFT code, r²SCAN+U single point, 3 runs (24 atoms, spin-polarised): from 68 s (40 k-points) to 3.1 min (144 k-points) on 16 vCPUs (Intel Xeon), summing to 5.7 min.", "Our DFT code, r²SCAN+U single point, 2 runs (24 atoms, 18 k-points, spin-polarised, light settings): 2.7 to 3.4 min each on 4 vCPUs (Intel Xeon).", "Our DFT code, r²SCAN+U search for the lowest filling of the orbitals, 2 runs (24 atoms, 12 k-points, spin-polarised, light settings): 1.7 to 2.7 min each on 4 vCPUs (Intel Xeon).", "BoltzTraP2, band interpolation and Boltzmann transport (12 atoms, 11 bands, 395 irreducible k-points): 39 s on 4 vCPUs (AMD EPYC).", "BoltzTraP2, band interpolation and Boltzmann transport (12 atoms, 11 bands, 1,061 irreducible k-points): 3.3 min on 32 vCPUs (AMD EPYC)."]}}], "notes_on_the_results": {"notes": ["HSE06 puts the valence top at zone-boundary point k = (0, 0, 0.5), so the holes' masses may differ from these.", "The gap of these bands, 0.36 eV, is well under HSE06's, 1.47, but HSE06 can overstate the gaps of such compounds, so either may be the nearer.", "The real crystal may be a metal, without these band edges.", "The conduction band may be cerium's 4f, which r²SCAN misplaces.", "The remaining notes are on the crystal's structure and ground state.", "The crystal's relaxation began in space group I-4 with 12 atoms in the primitive cell, and didn't keep that symmetry."], "on_the_method": {"known_error": "We have no test on magnets or on bands as narrow as its electrons' and holes', whose masses depend strongly on the functional and the U, and whose real carriers often hop as small polarons."}}, "run_times": {"this_property": ["Our DFT code, r²SCAN+U single point with band energies, 4 runs (12 atoms, 288 k-points, spin-polarised): from 95 s (bands at 114 k-points) to 2.3 min (bands at 292 k-points) on 16 vCPUs (Intel Xeon), summing to 7.9 min.", "BoltzTraP2, band interpolation and Boltzmann transport (12 atoms, 14 bands, 366 irreducible k-points): 9 s on 4 vCPUs (AMD EPYC).", "Together these used 2.1 vCPU-hours."]}}